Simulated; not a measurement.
{"series": "Ions by the loss of X from Si(acac)X3, in the gas", "what_changes": "the ligand X", "about": "These values are gathered from the members' own records, and the series may have further members that aren't given here. A pair of members is compared in the methods that have both. The methods disagree on it if two put it in opposite orders, each by more than any stated margin, and it's otherwise too close to tell if one is within that margin. Signs are counted likewise. A percentage is null where the mean size is within the margin. Agreement between methods doesn't show that they're right.", "quantities": [{"quantity": "the threshold at 0 K of dissociative attachment, with the electron on what is lost, in eV", "methods_and_checks": ["A threshold is the least energy that an electron has to bring for the parts at rest, with no barrier or resonance calculated, and a negative one means that the step gives out energy. Single points in PySCF, in a triple-zeta basis with diffuse functions (quadruple zeta for CCSD(T)), on ωB97X-D3(BJ) structures, with a shared spin–orbit shift and, unless the value is vertical, zero-point energy. A member may never have been made. Each ion has the lowest form that any start reached. Other isomers weren't searched for, and may lie lower. Thresholds of attachment aren't checked against measurements."], "members": [{"member": "e⁻ + SiMe3(acac) → SiMe2(acac) + CH3⁻ (X = Me)", "ωB97M-V": 1.81, "PBE0-D3(BJ)": 1.8, "r²SCAN-D4": 1.65, "B2GP-PLYP-D3(BJ)": 1.88}, {"member": "e⁻ + SiF3(acac) → SiF2(acac) + F⁻ (X = F)", "ωB97M-V": 1.74, "PBE0-D3(BJ)": 1.65, "r²SCAN-D4": 1.7, "B2GP-PLYP-D3(BJ)": 1.71}, {"member": "e⁻ + SiCl3(acac) → SiCl2(acac) + Cl⁻ (X = Cl)", "ωB97M-V": -0.65, "PBE0-D3(BJ)": -0.68, "r²SCAN-D4": -0.74, "B2GP-PLYP-D3(BJ)": -0.63}, {"member": "e⁻ + Si(OMe)3(acac) → Si(OMe)2(acac) + OCH3⁻ (X = OMe, methoxo)", "ωB97M-V": 1.56, "PBE0-D3(BJ)": 1.38, "r²SCAN-D4": 1.38, "B2GP-PLYP-D3(BJ)": 1.56}], "agreement": {"margin": 0.05, "all methods": {"on_each_member's_sign": {"agree": 4, "disagree": 0}, "on_each_pair's_order": {"agree": 5, "disagree": 0, "too_close_to_tell": 1}}, "PBE0-D3(BJ) against ωB97M-V": {"on_each_member's_sign": {"agree": 4, "disagree": 0}, "on_each_pair's_order": {"agree": 6, "disagree": 0}, "mean_difference": -0.0775, "mean_absolute_difference_as_percent_of_the_mean_size": 5.4, "mean_absolute_difference_in_changes_between_members_as_percent_of_their_mean_size": 7.5}, "r²SCAN-D4 against ωB97M-V": {"on_each_member's_sign": {"agree": 4, "disagree": 0}, "on_each_pair's_order": {"agree": 5, "disagree": 0, "too_close_to_tell": 1}, "mean_difference": -0.118, "mean_absolute_difference_as_percent_of_the_mean_size": 8.2, "mean_absolute_difference_in_changes_between_members_as_percent_of_their_mean_size": 6.5}, "B2GP-PLYP-D3(BJ) against ωB97M-V": {"on_each_member's_sign": {"agree": 4, "disagree": 0}, "on_each_pair's_order": {"agree": 6, "disagree": 0}, "mean_difference": 0.015, "mean_absolute_difference_as_percent_of_the_mean_size": 2.1, "mean_absolute_difference_in_changes_between_members_as_percent_of_their_mean_size": 4.2}}}, {"quantity": "the threshold at 0 K of dissociative ionisation, in eV", "methods_and_checks": ["A threshold is the least energy that an electron has to bring for the parts at rest, with no barrier or resonance calculated, and a negative one means that the step gives out energy. Single points in PySCF, in a triple-zeta basis with diffuse functions (quadruple zeta for CCSD(T)), on ωB97X-D3(BJ) structures, with a shared spin–orbit shift and, unless the value is vertical, zero-point energy. A member may never have been made. Each ion has the lowest form that any start reached. Other isomers weren't searched for, and may lie lower. The check that follows covers only the members that are marked as within it. On 16 measured thresholds of dissociative ionisation (of halomethanes, three hydrides and three carbonyls), ωB97M-V is off by a mean of 0.25 eV (2.1%), which passes the limit of 3% that was set beforehand, as do its trends."], "members": [{"member": "e⁻ + SiMe3(acac) → SiMe2(acac)⁺ + CH3 + 2 e⁻ (X = Me)", "ωB97M-V": 7.27, "PBE0-D3(BJ)": 7.19, "r²SCAN-D4": 7.03, "B2GP-PLYP-D3(BJ)": 7.19}, {"member": "e⁻ + SiF3(acac) → SiF2(acac)⁺ + F + 2 e⁻ (X = F)", "ωB97M-V": 11.29, "PBE0-D3(BJ)": 11.16, "r²SCAN-D4": 11.3, "B2GP-PLYP-D3(BJ)": 11.24}, {"member": "e⁻ + SiCl3(acac) → SiCl2(acac)⁺ + Cl + 2 e⁻ (X = Cl)", "ωB97M-V": 8.94, "PBE0-D3(BJ)": 8.91, "r²SCAN-D4": 8.93, "B2GP-PLYP-D3(BJ)": 8.85}, {"member": "e⁻ + Si(OMe)3(acac) → Si(OMe)2(acac)⁺ + OCH3 + 2 e⁻ (X = OMe, methoxo)", "ωB97M-V": 8.51, "PBE0-D3(BJ)": 8.32, "r²SCAN-D4": 8.36, "B2GP-PLYP-D3(BJ)": 8.49}], "agreement": {"margin": 0.05, "all methods": {"on_each_member's_sign": {"agree": 4, "disagree": 0}, "on_each_pair's_order": {"agree": 6, "disagree": 0}}, "PBE0-D3(BJ) against ωB97M-V": {"on_each_member's_sign": {"agree": 4, "disagree": 0}, "on_each_pair's_order": {"agree": 6, "disagree": 0}, "mean_difference": -0.107, "mean_absolute_difference_as_percent_of_the_mean_size": 1.2, "mean_absolute_difference_in_changes_between_members_as_percent_of_their_mean_size": 4.2}, "r²SCAN-D4 against ωB97M-V": {"on_each_member's_sign": {"agree": 4, "disagree": 0}, "on_each_pair's_order": {"agree": 6, "disagree": 0}, "mean_difference": -0.0975, "mean_absolute_difference_as_percent_of_the_mean_size": 1.1, "mean_absolute_difference_in_changes_between_members_as_percent_of_their_mean_size": 7.1}, "B2GP-PLYP-D3(BJ) against ωB97M-V": {"on_each_member's_sign": {"agree": 4, "disagree": 0}, "on_each_pair's_order": {"agree": 6, "disagree": 0}, "mean_difference": -0.06, "mean_absolute_difference_as_percent_of_the_mean_size": 0.7, "mean_absolute_difference_in_changes_between_members_as_percent_of_their_mean_size": 1.9}}}, {"quantity": "the threshold at 0 K of dissociative attachment, with the electron on what remains, in eV", "methods_and_checks": ["A threshold is the least energy that an electron has to bring for the parts at rest, with no barrier or resonance calculated, and a negative one means that the step gives out energy. Single points in PySCF, in a triple-zeta basis with diffuse functions (quadruple zeta for CCSD(T)), on ωB97X-D3(BJ) structures, with a shared spin–orbit shift and, unless the value is vertical, zero-point energy. A member may never have been made. Each ion has the lowest form that any start reached. Other isomers weren't searched for, and may lie lower. Thresholds of attachment aren't checked against measurements."], "members": [{"member": "e⁻ + SiMe3(acac) → SiMe2(acac)⁻ (rearranged) + CH3 (X = Me)", "note": "SiMe2(acac)⁻ has 1 new Si–C contact at a bonding distance (1.91 Å). So this value isn't comparable with an intact ion's.", "ωB97M-V": 1.85, "PBE0-D3(BJ)": 1.86, "r²SCAN-D4": 1.68, "B2GP-PLYP-D3(BJ)": 1.85}, {"member": "e⁻ + SiF3(acac) → SiF2(acac)⁻ + F (X = F)", "ωB97M-V": 4.67, "PBE0-D3(BJ)": 4.59, "r²SCAN-D4": 4.72, "B2GP-PLYP-D3(BJ)": 4.61}, {"member": "e⁻ + SiCl3(acac) → SiCl2(acac)⁻ (rearranged) + Cl (X = Cl)", "note": "SiCl2(acac)⁻ has 1 new Si–C contact at a bonding distance (1.85 Å). So this value isn't comparable with an intact ion's.", "ωB97M-V": 1.77, "PBE0-D3(BJ)": 1.81, "r²SCAN-D4": 1.85, "B2GP-PLYP-D3(BJ)": 1.75}, {"member": "e⁻ + Si(OMe)3(acac) → Si(OMe)2(acac)⁻ (rearranged) + OCH3 (X = OMe, methoxo)", "note": "Si(OMe)2(acac)⁻ has 1 new Si–C contact at a bonding distance (1.89 Å). So this value isn't comparable with an intact ion's.", "ωB97M-V": 2.54, "PBE0-D3(BJ)": 2.42, "r²SCAN-D4": 2.47, "B2GP-PLYP-D3(BJ)": 2.66}], "agreement": {"margin": 0.05, "all methods": {"on_each_member's_sign": {"agree": 4, "disagree": 0}, "on_each_pair's_order": {"agree": 5, "disagree": 1}}, "PBE0-D3(BJ) against ωB97M-V": {"on_each_member's_sign": {"agree": 4, "disagree": 0}, "on_each_pair's_order": {"agree": 5, "disagree": 0, "too_close_to_tell": 1}, "mean_difference": -0.0375, "mean_absolute_difference_as_percent_of_the_mean_size": 2.3, "mean_absolute_difference_in_changes_between_members_as_percent_of_their_mean_size": 6.1}, "r²SCAN-D4 against ωB97M-V": {"on_each_member's_sign": {"agree": 4, "disagree": 0}, "on_each_pair's_order": {"agree": 5, "disagree": 1}, "mean_difference": -0.0275, "mean_absolute_difference_as_percent_of_the_mean_size": 3.4, "mean_absolute_difference_in_changes_between_members_as_percent_of_their_mean_size": 9.3}, "B2GP-PLYP-D3(BJ) against ωB97M-V": {"on_each_member's_sign": {"agree": 4, "disagree": 0}, "on_each_pair's_order": {"agree": 6, "disagree": 0}, "mean_difference": 0.01, "mean_absolute_difference_as_percent_of_the_mean_size": 1.8, "mean_absolute_difference_in_changes_between_members_as_percent_of_their_mean_size": 6.0}}}]}